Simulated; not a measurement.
{"formula": "K3Ce2ErS6", "space_group": "C2/m", "property": "refractive index and optical absorption", "method": {"name": "r²SCAN+rVV10 by independent particles, moved to HSE06's gap, without excitons, local fields, phonons or spin–orbit coupling", "program": "our DFT code", "known_error": "We have no test on magnets or with 4f electrons held in the core, and in our tests on 54 other crystals with direct gaps over 1.2 eV, it missed the refractive index measured below the gap by 3% on average."}, "notes": ["Spin–orbit coupling, which is left out, splits a partly filled f shell, and may change the gap and this spectrum markedly.", "The onsets share the error of HSE06's gap. We have no test on such magnets, and in our tests on 44 magnetic insulators of 3d metals HSE06 missed the measured gap by 0.7 eV on average.", "Coordinates of k are in the reciprocal axes of the conventional cell.", "The remaining notes are on the crystal's structure and ground state.", "Er is calculated as trivalent, with its 4f electrons held in the core, so their moment and levels are left out. Its PAW file is pslibrary's, regenerated with an added f projector that was set by agreement with VASP.", "r²SCAN leaves the 4f electron of trivalent Ce at the Fermi level, which can make an insulator a metal. A partly filled 4f shell has several states in r²SCAN, and a calculation can end in one that is up to 0.1 eV per atom above the lowest.", "Beside the open 4f shell of trivalent Ce, Eu or Yb, the gap in r²SCAN+rVV10 usually opens at the 4f levels, and was 4 to 8 times too narrow in our tests on five oxides.", "r²SCAN+rVV10 can choose the wrong magnetic order, or give one to a crystal that really has none."], "caution": "Some of these results are doubtful; see the notes after them.", "structure": {"cell": {"a": 7.169, "b": 12.417, "c": 7.644, "beta": 108.24}, "sites": [["K", "2a", 0, 0, 0], ["K", "4g", 0, 0.332, 0], ["Ce", "4h", 0, 0.1665, 0.5], ["Er", "2d", 0, 0.5, 0.5], ["S", "4i", 0.2482, 0, 0.7073], ["S", "8j", 0.2296, 0.3395, 0.7072]], "relaxed_in": "r²SCAN+rVV10", "starting_structure": "a calculated one from the Alexandria database"}, "values": {"refractive_index_at_long_wavelengths": 2.01, "electronic_permittivity": 4.03, "refractive_index_at_589_nm": 2.06, "refractive_index_at_589_nm_by_polarisation": {"perpendicular to the ab plane": 1.99, "along a": 2.1, "along b": 2.1}, "birefringence_at_long_wavelengths": 0.098, "birefringence_at_589_nm": 0.116, "abbe_number": 23, "onset_of_direct_absorption_at_1_per_μm_eV": 3.01, "onset_above_band_gap_eV": 0.07, "onset_of_direct_absorption_at_10_per_μm_eV": 5.46, "direct_absorption_at_589_nm_per_μm": 0, "efficiency_of_an_ideal_solar_cell_0.5_μm_thick_by_direct_absorption_percent": 3.9}, "ground_state": {"method": "r²SCAN+rVV10", "program": "our DFT code", "energy_above_hull_meV_per_atom": 7, "magnetic_order_without_the_4f_moments_of_Er": "ferromagnetic", "kind_of_order_is_decided_in_this_method": false}, "notes_on_the_results": {"notes": ["Every transition is moved up by 2.16 eV, which makes the least direct gap 2.97 eV, as in HSE06. The band gap in HSE06 is 2.94 eV, and without phonons nothing is absorbed between the two.", "The transition across r²SCAN+rVV10's least direct gap, at the zone-boundary point k = (0, 1, 0), is weak: its Kane energy 2|p|²/m is 0.03 eV, as a mean over polarisations. The first transition at that point whose mean Kane energy is 1 eV or more lies 2.40 eV higher.", "The polarisations' onsets lie close together: their spread, from where one reaches 1 per μm to where all do, is 0.06 eV.", "Up to 10 eV, the mean ε₂, smoothed by 0.1 eV, has peaks of 0.34 at 3.2 eV, 5.7 at 6.4 eV and 7.2 at 8.9 eV.", "Sunlight (AM1.5G) offers 2.2 mA/cm² above the band gap of 2.94 eV, of which a film 500 nm thick on a mirror, with no reflection at its front, absorbs 1.6. With only the radiative loss of a perfect absorber with that gap, a film's efficiency would be 3.9%. That is as uncertain as the absorption near the edge.", "The shift exceeds the gap that it corrects, so the strength of the absorption near the edge is uncertain. Where that absorption is strong, the index is uncertain too, even at long wavelengths. In a magnet one shift for all transitions is crude, and those within an ion's own shell, which colour many such crystals, are missing. The 4f electrons of Er are held in the core, so every transition from or to them is missing, and the real crystal can absorb light below these onsets. r²SCAN+rVV10 misplaces the f levels of Ce, so the transitions from or to them are unreliable.", "The remaining notes are on the crystal's structure and ground state.", "The magnetic order is undecided, since the lowest states are too close to rank with confidence.", "The gap depends on the order: in r²SCAN+rVV10 and on the same k-points, another state, with opposed spins and no net moment, has a gap that is 0.11 eV wider."]}, "run_times": {"this_property": ["Our DFT code, HSE06 single point with band energies (12 atoms, 3×3×3 k-mesh, bands at 6 k-points, spin-polarised): 2.4 min on 16 vCPUs (AMD EPYC).", "Our DFT code, r²SCAN+rVV10 single point with independent-particle optics, 2 runs (12 atoms, 160 k-points, spin-polarised): 35 s (1 k-point for the optics, 48 empty bands) and 5.4 min (88 empty bands, k·p interpolation between the k-points) on 16 vCPUs (AMD EPYC).", "Together these used 2.2 vCPU-hours."]}}